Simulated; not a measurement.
{"formula": "SrFeGe", "space_group": "P4/nmm", "property": "electric field gradients and quadrupole couplings", "method": {"name": "r²SCAN", "program": "dft", "known_error": "In our tests on 74 crystals, none a known magnet or with a U, 83 quadrupole couplings lay typically 10% from the measured ones, but small ones can be far off, and in four salts with nearly degenerate d orbitals Fe's Mössbauer splittings were mostly 1.6 to 3 times too large."}, "notes": ["The gradients are for atoms at rest. Vzz is the tensor's principal value of largest size. A coupling is the size of eQVzz/h, for the isotope's tabulated quadrupole moment Q (Stone, IAEA, INDC(NDS)-0833, 2021).", "The gradients are those of the magnetic state, whose order, uneven filling of the orbitals or slight distortion can give a site a gradient or an asymmetry that the structure's symmetry forbids. Where it makes a site's atoms differ, the largest is given. An NQR line leaves out the hyperfine field of that order, which would split it.", "The remaining notes are on the crystal's structure and ground state.", "r²SCAN puts the magnetic metals Cr, Fe and Co too low in energy beside many of their compounds, so one that has been made can seem unstable, most of all where that element is among its competing phases.", "r²SCAN can give a metal moments that are too large, or that the real one lacks, and can choose the wrong order."], "caution": "Some of these results are doubtful; see the notes after them.", "values": {"sites": {"Sr": {"Vzz_1e21_V_per_m2": 2.05, "asymmetry": 0.05, "isotope": "87Sr", "quadrupole_coupling_size_MHz": 15.1, "highest_NQR_line_MHz": 2.52}, "Fe": {"Vzz_1e21_V_per_m2": -0.51, "asymmetry": 0.33}, "Ge": {"Vzz_1e21_V_per_m2": 2.09, "asymmetry": 0.03, "Vzz_axis": "along c", "isotope": "73Ge", "quadrupole_coupling_size_MHz": 9.88, "highest_NQR_line_MHz": 1.65}}}, "structure": {"origin_choice": 2, "cell": {"a": 4.317, "c": 7.321}, "sites": [["Sr", "2c", 0.25, 0.25, 0.3234], ["Fe", "2a", 0.75, 0.25, 0], ["Ge", "2c", 0.25, 0.25, 0.8128]], "relaxed_in": "r²SCAN", "starting_structure": "a guess, made by putting other elements into a known structure and scaling its cell"}, "ground_state": {"method": "r²SCAN", "program": "dft", "energy_above_hull_meV_per_atom": 160, "magnetic_order": "antiferromagnetic"}, "notes_on_the_results": {"notes": ["By Löwdin's projections, Ge's p orbital along the axis of Vzz holds 1.17 electrons, and the two across it 1.15 each on average. These counts move charge from anions to cations, so they compare only between sites with like neighbours, and to about 0.03 electron. In our tests an imbalance of under 0.2 electron followed the gradient poorly.", "At Sr and Fe, a coarser mesh of k-points may change the gradient by up to a quarter, or by 0.04 × 10²¹ V/m² where it is small.", "The remaining notes are on the crystal's structure and ground state.", "In its magnetic order, a distortion strains the crystal by up to 1.4%, which is averaged out in the structure that is given."]}, "run_times": {"this_property": ["r²SCAN single point with electric field gradients, 2 runs (12 atoms, spin-polarised): 32 s (320 k-points) and 71 s (864 k-points) on 16 vCPUs (AMD EPYC).", "r²SCAN single point (12 atoms, 320 k-points, spin-polarised): 40 s on 16 vCPUs (AMD EPYC).", "Together these used 38 vCPU-minutes."]}}